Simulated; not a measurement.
{"material": "amorphous Si₃N₄", "defect": "Sr in place of Si", "method": "These results are calculated by density functional theory, in the hybrid HSE06 unless a key names another functional. The film is modelled by 6 periodic cells, with no surface, which were chosen from 32 for a low energy, a wide gap and few dangling bonds. First learned NEP potentials quenched them from the melt at about 20 K/ps and a chosen density, with springs against gas molecules, and the learned PET-MAD-S 1.6 annealed those. r²SCAN then aged each by keeping whichever of over 100 local disturbances lowered it, and r²SCAN+rVV10 relaxed it to zero stress. Plain r²SCAN then relaxed its atoms once more. Each site is a random Si atom of a cell. The film only relaxes about the defect, and isn't melted or annealed with it, so an impurity that was there during growth may be bonded otherwise. Our plane-wave PAW DFT code relaxed each charge at fixed volume and spin, first in r²SCAN (500 eV) from distorted starts and from the neighbouring charges' structures, and then in HSE06 (450 eV) from the best of those, at Γ. Spin–orbit coupling and zero-point motion are left out. Charged cells have Kumagai and Oba's correction, and vertical levels that of Gake et al., both in our own code, with the film's dielectric constants from perturbation theory in r²SCAN, at Γ in one to three of its cells. A carrier that is trapped away from the defect gets a point charge of its own, even in a neutral cell. Where such a neutral has one pair and no spin, the defect's point charge is shifted by the dipole of the ions' moves. With a distant carrier the correction is rough, and can be off by more than the error stated below.", "known_error": "In our tests, mostly on vacancies, H and main-group guests in oxides and nitrides, a site's thermodynamic level in HSE06 moved by 0.05 eV in VASP at the same structures (root mean square), by 0.2 in a cell four times as large, and by 0.2 with 60% more starts, which moved a mean of six sites by 0.1. Most hardly moved, and a few by 1 eV or more. Those starts moved HSE06's vertical levels by 0.4 eV, and formation energies in both HSE06 and r²SCAN by 0.2, apart from two sites in Si₃N₄. Where we compared them, HSE06's gaps of such cells lay from about 1.5 eV under measured ones (SiO₂ and AlN) to about 1 over (Nb₂O₅), so whether a level near an edge is in a real film's gap isn't settled.", "check_against_measurements": "We found no measured level of an identified defect in an amorphous nitride. In HSE06, eleven vertical levels in amorphous oxides were 0.9 eV from measured absorption, photoemission and detrapping energies (root mean square), which misses our bar of 0.6, though an absorption also has the attraction that these leave out. The error in a change was 1.2 eV, against 2.1 for predicting none. HSE06's thermodynamic levels in two silicate glasses failed against redox potentials in melts: under 80% of pairs were in order, and changes were worse than predicting none. A melt compensates each charge and these cells don't, and the errors follow the defect's charge, by about 1 eV for each unit.", "definitions": "A level is the Fermi level at which two relaxed charges are equal in energy, whatever barrier lies between them. A vertical level keeps the atoms of its first charge, and has no attraction between electron and hole. Each method's edges are its own highest filled and lowest empty levels of the same cell with nothing added. They can be tail states, and they and the film's own traps can lie on the miscoordinated atoms that a fast quench leaves. U is the level at which a charge gains an electron less that at which it loses one. It is given only at sites where every carrier is on or beside the defect, and the spin on the Sr changes in both steps with no bond between anions made or broken, so its mean needn't be the difference of the mean levels. A carrier counts as spread if under about half of it lies in a sphere of 15 atoms' volume. So small a cell can't hold a shallow, hydrogen-like state. A state with no unpaired electron is spin-restricted. Each method has its own state of each charge, which is the lowest that it found before any correction, except that one with a spread carrier has to be 0.7 eV lower to count, and one with a carrier trapped elsewhere 0.5 eV. Charges that weren't tried can be lower, as the film itself can trap further carriers. A bond is any contact within 0.45 Å of the covalent radii's sum that no third atom bridges at over 80°. But two cations, or two anions, that have two N or O neighbours in common count as bonded only if they share a filled orbital near the gap. Formation energies have the Fermi level at the method's own valence edge, and exchange atoms with fcc Sr and Si. They leave out what the glass itself gained, where undoing the defect shows a gain. If the Sr held all the change, its formal valence would be the charge plus 4.", "charges_tried": ["0", "−1", "−2"], "sites": 6, "levels": [{"charges": "0/−1", "above_valence_edge_in_hse06_ev": null, "below_conduction_edge_in_hse06_ev": null, "above_valence_edge_by_site_in_hse06_ev": [null, 1.3, 2.91, 1.32, 2.85, 0.84], "above_valence_edge_where_all_carriers_are_on_or_beside_the_defect_in_hse06_ev": {"mean": 1.68, "standard_deviation": 1.09, "sites": 3}, "above_valence_edge_in_r2scan_ev": null, "notes_on_hse06": ["At 3 of the 6 sites the spin changes on the atoms beside the Sr, and hardly on the Sr itself.", "At 1 of the 6 sites there is no value, as at charge 0 two holes may do better in the bond that they make in the cell with nothing added, which the search didn't settle.", "At 1 of the 6 sites a carrier lies mainly on the film's atoms beyond the defect's first neighbours at charge −1, in a trap that the film has anyway or that the defect made.", "At 1 of the 6 sites a carrier lies mainly on the film's atoms beyond the defect's first neighbours at charge 0 and −1, in a trap that the film has anyway or that the defect made."]}, {"charges": "−1/−2", "above_valence_edge_in_hse06_ev": {"mean": 1.56, "standard_deviation": 0.34, "sites": 6}, "below_conduction_edge_in_hse06_ev": {"mean": 2.65, "standard_deviation": 0.47, "sites": 6}, "above_valence_edge_by_site_in_hse06_ev": [0.95, 1.57, 1.93, 1.75, 1.73, 1.43], "above_valence_edge_where_all_carriers_are_on_or_beside_the_defect_in_hse06_ev": {"mean": 1.47, "standard_deviation": 0.41, "sites": 4}, "above_valence_edge_in_r2scan_ev": {"mean": 1.05, "standard_deviation": 0.25, "sites": 6}, "notes_on_hse06": ["At 4 of the 6 sites the spin changes on the atoms beside the Sr, and hardly on the Sr itself.", "At 2 of the 6 sites a carrier lies mainly on the film's atoms beyond the defect's first neighbours at charge −1, in a trap that the film has anyway or that the defect made."]}, {"charges": "0/−2", "above_valence_edge_in_hse06_ev": null, "below_conduction_edge_in_hse06_ev": null, "above_valence_edge_by_site_in_hse06_ev": [null, 1.43, 2.42, 1.53, 2.29, 1.13], "above_valence_edge_where_all_carriers_are_on_or_beside_the_defect_in_hse06_ev": {"mean": 1.63, "standard_deviation": 0.56, "sites": 4}, "above_valence_edge_in_r2scan_ev": null, "notes_on_hse06": ["At 1 of the 6 sites there is no value, as at charge 0 two holes may do better in the bond that they make in the cell with nothing added, which the search didn't settle.", "At 1 of the 6 sites a carrier lies mainly on the film's atoms beyond the defect's first neighbours at charge 0, in a trap that the film has anyway or that the defect made."]}], "vertical_levels": [{"from_charge": "−1", "to_charge": "−2", "above_valence_edge_in_hse06_ev": {"mean": 2.83, "standard_deviation": 0.49, "sites": 4}, "below_conduction_edge_in_hse06_ev": {"mean": 1.42, "standard_deviation": 0.51, "sites": 4}, "above_valence_edge_by_site_in_hse06_ev": [2.66, 2.79, 3.51, null, null, 2.36], "notes_on_hse06": ["At 2 of the 6 sites there is no value, as a carrier lay away from the defect, the orbital nearest the gap wasn't the defect's, the changed state wasn't found on it, or a calculation failed. Any mean leaves such sites out."]}, {"from_charge": "−2", "to_charge": "−1", "above_valence_edge_in_hse06_ev": {"mean": 0.52, "standard_deviation": 0.11, "sites": 2}, "below_conduction_edge_in_hse06_ev": {"mean": 3.64, "standard_deviation": 0.08, "sites": 2}, "above_valence_edge_by_site_in_hse06_ev": [null, null, 0.6, 0.44, null, null], "notes_on_hse06": ["At 4 of the 6 sites there is no value, as a carrier lay away from the defect, the orbital nearest the gap wasn't the defect's, the changed state wasn't found on it, or a calculation failed. Any mean leaves such sites out."]}], "states_in_hse06": [{"charge": "0", "sites_by_where_its_carriers_lie": null, "sites_where_it_is_the_lowest_of_the_charges_tried_somewhere_in_the_gap": 5, "sites_where_the_lowest_charge_is_unknown_as_one_has_no_energy": 1, "sites_by_unpaired_electrons": null, "sites_by_element_with_most_spin": null, "sites_with_a_new_bond_between_anions": null, "the_guests_spin_and_bonds_are_of": null, "bonds_of_the_added_Sr": null, "formation_energy_in_r2scan_ev": null}, {"charge": "−1", "sites_by_where_its_carriers_lie": {"on or beside the defect": 4, "some trapped elsewhere in the film": 2}, "sites_where_it_is_the_lowest_of_the_charges_tried_somewhere_in_the_gap": 3, "sites_where_the_lowest_charge_is_unknown_as_one_has_no_energy": 1, "sites_by_unpaired_electrons": {"1": 6}, "sites_by_element_with_most_spin": {"N": 5, "Si": 1}, "sites_with_a_new_bond_between_anions": {"N–N": 1}, "the_guests_spin_and_bonds_are_of": "the 4 of these sites with no carrier elsewhere", "spin_on_the_added_Sr_where_the_state_has_unpaired_electrons": {"mean": 0.01, "standard_deviation": 0.01, "sites": 4}, "bonds_of_the_added_Sr": {"N": {"mean_number": 6.5, "mean_length_angstrom": 2.59}}, "formation_energy_in_r2scan_ev": {"mean": 4.29, "standard_deviation": 1.29, "sites": 6}}, {"charge": "−2", "sites_where_it_is_the_lowest_of_the_charges_tried_somewhere_in_the_gap": 5, "sites_where_the_lowest_charge_is_unknown_as_one_has_no_energy": 1, "sites_by_unpaired_electrons": {"0": 6}, "bonds_of_the_added_Sr": {"N": {"mean_number": 6.0, "mean_length_angstrom": 2.54}}, "formation_energy_in_r2scan_ev": {"mean": 5.34, "standard_deviation": 1.52, "sites": 6}}], "film": {"cells": 6, "atoms_in_a_cell": {"N": 64, "Si": 48}, "atoms_of_all_its_cells_by_number_of_bonds_in_r2scan": {"N": {"2": 9, "3": 355, "4": 20}, "Si": {"4": 277, "5": 11}}, "density_in_r2scan_rvv10_g_per_cm3": 3.07, "static_dielectric_constant_in_r2scan": 8.51, "electronic_dielectric_constant_in_r2scan": 4.21, "gap_in_hse06_ev": 4.21, "gap_in_r2scan_ev": 3.29, "cells_found_to_trap_one_hole_stably_with_nothing_added_in_hse06": "6 of 6", "level_of_that_hole_above_valence_edge_in_hse06_ev": {"mean": 0.37, "standard_deviation": 0.08, "sites": 6}, "cells_found_to_trap_one_electron_stably_with_nothing_added_in_hse06": "6 of 6", "level_of_that_electron_above_valence_edge_in_hse06_ev": {"mean": 3.05, "standard_deviation": 0.23, "sites": 6}}, "run_times": ["a batch of r²SCAN relaxations in our DFT code, 91 runs (112 atoms): 10 to 495 s each on 16 vCPUs (AMD EPYC).", "a batch of HSE06 relaxations in our DFT code, 42 runs (112 atoms): 22 to 580 s each on 16 vCPUs (AMD EPYC).", "a batch of HSE06 single points in our DFT code, 5 runs (112 atoms): 26 to 84 s each on 16 vCPUs (AMD EPYC).", "a further r²SCAN relaxation in our DFT code, 8 runs (112 atoms): 161 to 222 s each on 4 vCPUs (Intel Xeon).", "a further r²SCAN relaxation in our DFT code, 4 runs: 66 to 192 s each on 8 vCPUs (Intel Xeon).", "a further HSE06 relaxation in our DFT code, 4 runs: 83 to 310 s each on 8 vCPUs (Intel Xeon)."]}